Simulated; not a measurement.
{"formula": "SrNiIn6", "space_group": "P4/mmm", "property": "Bader charges", "method": {"name": "r²SCAN, with Bader's analysis of the density", "program": "our DFT code", "known_error": "In our tests on over 100 crystals, our DFT code's and VASP's mean charges of an element differed by 0.01 e in the median, and by about 0.3 e at most, in perchlorates, where our DFT code's match a calculation with all the electrons."}, "notes": ["Sites are numbered by element in the order of the structure's list, and are given only where an element's atoms differ by 0.05 e or more.", "A Bader charge is not an oxidation state: in a salt it's usually smaller, and in an alloy it also counts how the atoms share the space.", "Our own script averages the atoms' charges, and gives any maximum of the density on a bond between two like atoms of a non-metal or metalloid to those atoms.", "Electrons between the atoms, as in an electride, count as an atom's unless the density has a maximum there."], "values": {"mean_charges_e": {"Sr": 1.37, "Ni": -0.54, "In": -0.14}, "charges_of_unlike_sites_e": {"In1": -0.58, "In2": 0.08}, "mean_basin_volumes_Å3": {"Sr": 21.7, "Ni": 17.0, "In": 26.7}}, "structure": {"cell": {"a": 4.615, "c": 9.351}, "sites": [["Sr", "1a", 0, 0, 0], ["Ni", "1b", 0, 0, 0.5], ["In", "2h", 0.5, 0.5, 0.1481], ["In", "4i", 0, 0.5, 0.3431]], "relaxed_in": "r²SCAN", "starting_structure": "a calculated one from the Alexandria database"}, "ground_state": {"method": "r²SCAN", "program": "our DFT code", "energy_above_hull_meV_per_atom": 25, "magnetic_order": "none"}, "run_times": {"this_property": ["Our DFT code, r²SCAN single point with Bader charges (8 atoms, 432 k-points): 26 s on 4 vCPUs (AMD EPYC)."]}}